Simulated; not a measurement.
{"formula": "PuHIBr", "space_group": "R3m", "property": "magnetic ground state among collinear orders", "method": {"name": "r²SCAN+rVV10", "program": "dft", "known_error": "On compounds of Ce, Yb and the actinides in our tests, it told rightly whether a magnet has a net moment or is an antiferromagnet in 29 of 41, and gave moments to 30 of 43 that have no magnetic order."}, "notes": ["The moments are spins alone, and a site's is that within a sphere whose radius is about 0.4 of its atom's shortest bond.", "A partly filled 5f shell has several states in r²SCAN, and a calculation can end in one that is up to 0.1 eV per atom above the lowest, with another gap and another ranking of the magnetic orders.", "The moments on plutonium are the spins alone, without the orbital moment, which opposes the spin and is usually as large or larger. The real moments on plutonium, and their order, may be quite different, or they may vanish. With five 5f electrons plutonium's real moment is about 1 μB at most, and with six it is zero, so a larger spin here doesn't mean a larger real moment.", "r²SCAN puts the filled 5f levels of plutonium too high and the empty ones too low, so the real gap may be much wider than r²SCAN's, as it was by 1.5 to 2 eV in our tests of three dioxides. Spin–orbit coupling, which is left out, splits the 5f bands of plutonium, and may change the band gap markedly.", "The nearest spins form triangles, whose three spins can't all be opposed. So a non-collinear order, which this search leaves out, may be lower."], "caution": "Some of these results are doubtful; see the notes after them.", "values": {"magnetic_order": "antiferromagnetic", "kind_of_order_is_decided_in_this_method": true, "net_moment_μB_per_formula_unit": 0.0, "site_moments_μB": {"Pu": [4.38, -4.38]}, "list_of_orders_from_another_structure_or_filling": [{"order": "spins opposed in 2/3 of the Pu–Pu pairs at 3.98 Å, 1/3 at 6.89 Å and 1/3 at 7.74 Å", "energy_meV_per_magnetic_atom": -61}, {"order": "the ground state's order (spins opposed in 2/3 of the Pu–Pu pairs at 3.98 Å, 2/3 at 6.89 Å and 2/3 at 7.74 Å)", "energy_meV_per_magnetic_atom": -56}, {"order": "spins opposed in 2/3 of the Pu–Pu pairs at 3.98 Å, 2/3 at 6.89 Å and 1/3 at 7.74 Å", "energy_meV_per_magnetic_atom": -56}, {"order": "parallel spins", "energy_meV_per_magnetic_atom": 0}]}, "structure": {"cell": {"a": 4.004, "c": 22.112}, "sites": [["Pu", "3a", 0, 0, 0], ["H", "3a", 0, 0, 0.3315], ["I", "3a", 0, 0, 0.5681], ["Br", "3a", 0, 0, 0.7527]], "relaxed_in": "r²SCAN+rVV10", "starting_structure": "a calculated one from the Alexandria database"}, "ground_state": {"method": "r²SCAN+rVV10", "program": "dft", "energy_above_hull_meV_per_atom": 3}, "notes_on_the_results": {"notes": ["By their coarse meshes of k-points, the list's energies can be several meV off.", "Spins are opposed in 2/3 of the Pu–Pu pairs at 4.00 Å. The spins form alternating (012) layers, 3.3 Å apart.", "This is the lowest state found from nine collinear starts. The list's distances and energies, per Pu, are from rougher runs with fewer k-points, on the structure to which parallel spins first relaxed. With the two compared states relaxed and with the full k-points, this state lies 3.3 meV per Pu below parallel spins. The order that is lowest in the list ends 0.3 meV per Pu above this one. The list leaves out further states, from +0.5 up. In the list, the state at 0 is a metal.", "Parallel spins gain 65 meV per Pu on leaving the crystal's symmetry, under which the electrons share a degenerate level's orbitals equally. That comes from filling some of those orbitals rather than others, together with the distortion, and mostly from the filling if the atoms hardly move. The comparison of the orders allows for it.", "Spin–orbit coupling, which the search of orders leaves out, splits an f shell's levels by itself, so the real crystal may gain nothing by distorting.", "In its magnetic order, a distortion strains the crystal by up to 0.2% and shifts atoms by up to 0.01 Å, which is averaged out in the structure that is given.", "The list is from before parallel spins gained 65 meV per Pu, so its differences hold much of that gain, and aren't couplings of the spins.", "Its bands and formation energy have no values with spin–orbit coupling, since the further runs for that didn't find the crystal's gap again, even without the coupling.", "The sizes of their spin moments in μB with the coupling, and in brackets without it, are: Pu 4.20 (4.36)."]}}